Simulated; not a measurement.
{"formula": "C32H24Cl2Cu2N4O6", "space_group": "P-1", "property": "band gap", "method": {"name": "HSE06, without phonons or spin–orbit coupling", "program": "dft", "known_error": "In our tests on nine magnetic oxides of copper, HSE06's gap was always wider than the measured one, by 1.4 eV on average."}, "notes": ["The least direct gap is taken within one spin.", "Excitations within a partly filled d shell can absorb light far below this gap.", "Coordinates of k are in the reciprocal axes of the conventional cell.", "The remaining notes are on the crystal's structure and ground state.", "r²SCAN binds monovalent Cu in oxides too weakly against divalent Cu and the metal, by about 0.1 eV for each Cu atom in our test against measurement. So it makes Cu₂O unstable against CuO and Cu, though the real one is stable. r²SCAN binds monovalent Cu in halides too weakly against divalent Cu and the metal, by 0.3 to 0.5 eV for each Cu atom in our tests against measurement. So it makes the real CuCl, CuBr and CuI unstable, and halides with less Cu too stable.", "r²SCAN+rVV10 can choose the wrong magnetic order, or give one to a crystal that really has none."], "caution": "The crystal's structure or ground state is in some doubt; see the notes after the results.", "structure": {"cell": {"a": 8.587, "b": 9.646, "c": 10.27, "alpha": 61.73, "beta": 69.23, "gamma": 77.85}, "sites": [["N", "2i", 0.1833, 0.2234, 0.2069], ["N", "2i", 0.2919, 0.3581, 0.3278], ["H", "2i", -0.0121, 0.1492, 0.1908], ["H", "2i", 0.0122, 0.3124, 0.6389], ["H", "2i", 0.1273, 0.772, 0.367], ["H", "2i", 0.1607, 0.0911, 0.9665], ["H", "2i", 0.1857, 0.6508, 1.0057], ["H", "2i", 0.2019, 0.0089, 0.6446], ["H", "2i", 0.2435, 0.469, 0.4685], ["H", "2i", 0.2501, 0.5271, 0.818], ["H", "2i", 0.2875, 0.7786, 0.1156], ["H", "2i", 0.4048, 0.1367, 0.6689], ["H", "2i", 0.468, 0.1335, 0.8647], ["H", "2i", 0.4656, 0.4482, 0.6266], ["Cu", "2i", 0.0667, 0.2831, 0.3822], ["C", "2i", 0.1205, 0.1665, 0.1424], ["C", "2i", 0.2193, 0.1325, 0.0183], ["C", "2i", 0.2633, 0.8478, 0.4738], ["C", "2i", 0.3149, 0.6821, 0.9597], ["C", "2i", 0.3329, 0.003, 0.5833], ["C", "2i", 0.3383, 0.4391, 0.381], ["C", "2i", 0.348, 0.2486, 0.1518], ["C", "2i", 0.3711, 0.7522, 0.0216], ["C", "2i", 0.3782, 0.559, 0.7793], ["C", "2i", 0.3877, 0.1554, 0.9625], ["C", "2i", 0.3856, 0.9272, 0.4868], ["C", "2i", 0.4062, 0.3217, 0.2167], ["C", "2i", 0.4255, 0.6407, 0.8405], ["C", "2i", 0.4463, 0.0751, 0.5965], ["C", "2i", 0.4575, 0.2139, 0.0306], ["C", "2i", 0.4973, 0.5171, 0.6708], ["O", "2i", 0.0045, 0.7633, 0.3937], ["O", "2i", 0.1225, 0.8268, 0.5783], ["O", "2i", 0.3039, 0.8084, 0.3658], ["Cl", "2i", 0.0557, 0.4447, 0.7298]], "relaxed_in": "r²SCAN+rVV10", "starting_structure": "a measured one from the Crystallography Open Database"}, "values": {"band_gap_eV": 3.56, "gap_type": "between opposite spins", "valence_top_at": "zone-boundary point k = (0, 0.5, 0)", "conduction_bottom_at": "zone-boundary point k = (0, 0.5, 0.5)", "least_direct_gap_eV": 3.62, "least_direct_gap_at": "zone-boundary point k = (0, 0.5, 0)", "sizes_of_the_largest_moments_within_atomic_spheres_μB": {"Cu": 0.75}}, "ground_state": {"method": "r²SCAN+rVV10", "program": "dft", "energy_above_hull_meV_per_atom": 198, "band_gap_eV": 1.66, "magnetic_order": "ferromagnetic", "kind_of_order_is_decided_in_this_method": false}, "notes_on_the_results": {"notes": ["The valence top is in the minority spin, and the conduction bottom in the other.", "The remaining notes are on the crystal's structure and ground state.", "Its volume ends 5% smaller than in the measured structure from which it began. The calculation leaves out thermal and zero-point expansion.", "The magnetic order is undecided, since the lowest states are too close to rank with confidence.", "The gap depends on the order: in r²SCAN+rVV10 and on the same k-points, another state, with opposed spins and no net moment, has a gap that is 0.05 eV wider."]}, "run_times": {"this_property": ["HSE06 single point with band energies (70 atoms, 12 k-points, bands at 6 k-points, spin-polarised): 1.9 min on 32 vCPUs (Intel Xeon)."]}}